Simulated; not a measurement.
{"material": "amorphous SiO₂/largely crystalline HfO₂ with an oxide layer of 50% Dy and 50% Ra, at 3.6×10¹⁴ cations/cm²", "family": "thinner and thicker dipole layers between amorphous silica and largely crystalline hafnia", "design": {"dopant": "Ra", "codopant": "Dy", "share": 50, "cations": 4}, "added_cations_1e14_per_cm2": {"Dy": 1.81, "Ra": 1.81}, "method": "Learned potentials made this structure. NEP89 quenched the two films, and PET-MAD relaxed them, and then, with every mass set to 25 u, melted the middle of the stack at 5000 K, held it at 3200 K for 4.5 ps, cooled it to 1400 K in 9 ps and then to 100 K, and relaxed it. r²SCAN in our DFT code at 500 eV (PAW, Γ point, dipole correction) then relaxed it for up to 12 steps, towards 0.12 eV/Å. Atoms tagged 0 stayed where the potentials put them, and those tagged 2 moved as one body. The undoped stacks' and crystalline oxides' values were calculated beforehand in our DFT code, with the same PAW files. A threshold shift is the vacuum step of a blank, which is the same stack with a layer of HfO₂, less this stack's. The learned potential is poor for open 4f shells, so it melted Y in place of Dy, and only the DFT relaxation tells the two apart. There Dy is trivalent, with its 4f electrons held in the core, so their levels are left out of the gap. The blank's layer has as many cations as this one. What HSE06 adds to the blank is taken from a blank with eight. No cell was tested for whether bonds still join the silica to the hafnia.", "check_against_measurements": "At this dose the method failed its check. With La, Al and Y, mean shifts from the blank were 0.165 V off, where predicting no shift gives 0.166, though the three came out in the measured order. From the stack with no layer, which wasn't the check's zero, they were 0.05 V off. The measured values were interpolated or scaled from other doses, and the other elements and quantities are unchecked at this one. Measured with Dy alone, in other stacks: about −0.25 V from a 1 nm cap, of which an unknown share reached the interface (Van Elshocht et al., Journal of Vacuum Science and Technology B 27, 209, 2009). No measured shift was compared for Ra.", "limits": "There is no silicon channel, gate metal or fixed charge, and the layer was put at the interface by hand. The potentials have no explicit long-range electrostatics. PET-MAD's energies favour large dipoles more than r²SCAN's do, so it probably exaggerates differences between layers. The slab's free faces can set its gap. The melt's height is fixed by an assumed volume for each oxide, which the added thickness mostly repeats.", "note": "This is one small glass. Its step scatters from glass to glass by 0.6 to 1.2 V, depending on the layer, so only the mean of many is a prediction. A state's shares are as our DFT code divides it among the atoms, and another division would give other shares.", "caution": "Some of these results are doubtful; see the notes after them.", "zero_of_the_shifts": "The blank only adds HfO₂ to HfO₂, which should shift nothing, yet its vacuum step lies 0.21 ± 0.05 V from that of the stack with no layer, for an unknown cause. So the zero of these shifts is unsure by about that much, and those from the blank were mostly more negative than the measured ones.", "threshold_shift_of_all_cells_V": {"mean": -0.518, "standard_error": 0.079, "cells": 128, "mean_from_the_stack_with_no_layer": -0.305}, "r2SCAN": {"vacuum_step_hafnia_less_silica_eV": -1.078, "slab_gap_eV": 3.91, "highest_filled_state_shares": {"O": 0.94, "Si": 0.0, "Hf": 0.05, "Ra": 0.0, "Dy": 0.0}, "lowest_empty_state_shares": {"O": 0.46, "Si": 0.0, "Hf": 0.54, "Ra": 0.0, "Dy": 0.0}, "threshold_shift_V": -0.594, "largest_force_left_eV_per_angstrom": 0.115, "dopants": {"Dy": {"effective_coordination_number": 3.89, "oxygen_bond_angstrom": 2.177, "share_of_its_oxygens_on_Si": 0.75, "share_of_its_oxygens_on_Hf": 0.38}, "Ra": {"effective_coordination_number": 7.18, "oxygen_bond_angstrom": 2.875, "share_of_its_oxygens_on_Si": 0.6, "share_of_its_oxygens_on_Hf": 0.6}}, "Si_O_Si_bridges": 42, "oxygens_on_one_Si": 12, "O_O_bonds": 0}, "structure_from_the_learned_potentials": {"cell_angstrom": [10.5, 10.5, 28.0], "elements": "O Si O O O O O O O O O O O Si Si Si O O Si Si O O O O Si Si O Si Si O Si O Si O O O O Si O Si Si O O O Si O O O O O Si O O O O O O O Si O Si O Si O O Si Si Si Si O O O Hf O O Hf Hf O O O O O O O O O O O O Hf O O O Hf O Hf O O O O O O Hf O Hf O O Hf Hf Hf O O Hf O O O Hf Hf O O O O Hf O Hf Hf O Hf O Hf O Hf O O Hf Hf O O O Hf O O O Hf O Ra O O Ra O Dy Dy O", "tags": "011001110001000011001101111100011001001110000010100101100001111000110011111211222221112122211112112122211122112122221122112121221122211222111212111111111", "positions_angstrom": [[9.02, 7.674, 6.046], [7.752, 8.589, 12.092], [10.05, 0.532, 11.56], [6.569, 7.898, 8.655], [5.704, 0.952, 7.697], [9.931, 9.379, 14.773], [4.243, 6.579, 12.856], [2.906, 1.536, 9.81], [7.184, 9.766, 6.108], [5.627, 4.313, 5.479], [6.888, 3.154, 7.364], [3.559, 2.883, 12.069], [9.786, 10.264, 6.005], [10.114, 6.482, 6.384], [3.222, 9.884, 6.326], [6.782, 3.162, 5.736], [8.797, 7.764, 13.016], [9.224, 7.972, 16.963], [4.653, 4.762, 6.745], [9.652, 3.538, 6.02], [3.562, 7.897, 10.766], [0.89, 6.947, 10.609], [3.261, 10.345, 7.878], [5.776, 2.464, 9.765], [4.557, 8.016, 12.183], [2.408, 6.987, 9.963], [1.536, 9.876, 10.095], [8.682, 0.997, 12.315], [9.175, 4.836, 8.642], [6.327, 1.685, 5.245], [5.993, 0.391, 6.173], [6.765, 10.333, 9.765], [0.977, 10.214, 11.598], [0.166, 2.249, 5.878], [3.303, 5.57, 6.321], [0.9, 4.707, 12.314], [5.41, 5.811, 7.711], [2.508, 6.942, 6.738], [0.73, 8.933, 12.548], [5.218, 3.422, 15.413], [7.595, 9.011, 9.266], [2.224, 7.022, 8.33], [3.272, 8.268, 6.245], [9.987, 6.098, 7.976], [8.67, 9.215, 6.536], [1.891, 0.118, 5.704], [8.374, 8.531, 10.601], [4.352, 3.371, 7.582], [9.187, 4.056, 16.388], [10.084, 5.055, 5.573], [0.534, 0.724, 6.408], [10.116, 4.597, 9.985], [1.067, 7.062, 6.026], [2.192, 0.673, 12.2], [4.365, 9.17, 13.312], [8.748, 9.251, 8.158], [8.274, 3.358, 5.164], [9.363, 3.619, 7.603], [5.638, 2.512, 8.17], [4.91, 0.745, 11.452], [6.263, 1.122, 10.593], [5.611, 5.872, 10.273], [0.822, 5.3, 10.873], [4.597, 10.316, 5.605], [0.81, 0.624, 8.037], [6.348, 6.304, 8.911], [3.395, 1.463, 11.379], [10.234, 8.255, 13.664], [2.168, 0.381, 8.927], [7.698, 5.417, 8.906], [7.536, 1.72, 11.401], [2.554, 5.322, 10.315], [8.922, 7.259, 18.81], [9.09, 2.067, 13.441], [7.234, 8.241, 19.295], [1.98, 0.694, 22.403], [1.858, 9.307, 18.591], [0.296, 3.272, 19.063], [3.729, 7.093, 22.835], [3.729, 9.9, 22.776], [7.228, 9.902, 22.783], [7.231, 1.843, 22.834], [3.73, 4.651, 22.781], [7.61, 10.043, 17.789], [7.653, 5.648, 18.557], [3.79, 8.801, 19.057], [8.97, 4.697, 20.827], [0.422, 6.999, 14.434], [8.978, 7.418, 21.02], [8.979, 0.696, 22.406], [5.478, 9.945, 20.822], [5.237, 9.326, 16.234], [6.722, 3.215, 14.891], [5.63, 8.912, 18.14], [0.227, 8.249, 19.279], [1.98, 5.945, 22.408], [10.363, 5.756, 18.269], [10.398, 1.486, 15.813], [8.969, 9.946, 20.822], [4.283, 4.334, 14.502], [7.228, 4.653, 22.789], [5.479, 4.697, 20.826], [5.481, 0.696, 22.407], [8.856, 1.894, 17.808], [8.531, 2.443, 15.314], [3.736, 3.34, 19.182], [3.729, 1.841, 22.833], [0.23, 3.282, 21.308], [0.643, 1.762, 17.632], [2.021, 4.678, 18.453], [1.977, 4.693, 20.825], [7.184, 3.174, 19.19], [3.732, 8.531, 21.305], [1.98, 2.166, 21.016], [5.48, 7.418, 21.022], [1.977, 9.942, 20.82], [0.463, 6.876, 16.425], [8.931, 4.08, 18.346], [0.227, 9.9, 22.773], [0.23, 7.093, 22.833], [2.492, 0.699, 18.034], [0.115, 10.364, 17.923], [0.23, 8.53, 21.304], [5.553, 0.905, 18.377], [7.23, 3.286, 21.31], [9.187, 10.072, 16.464], [7.231, 7.094, 22.836], [3.73, 3.282, 21.307], [1.832, 5.474, 16.564], [7.445, 1.073, 18.99], [0.231, 1.842, 22.832], [8.978, 5.947, 22.411], [5.482, 2.168, 21.022], [5.205, 3.903, 17.028], [5.456, 5.218, 18.638], [5.481, 5.946, 22.411], [8.98, 2.17, 21.019], [0.228, 4.651, 22.779], [1.772, 8.244, 16.898], [4.012, 2.009, 17.719], [5.586, 6.973, 17.635], [1.98, 7.416, 21.018], [4.583, 1.866, 15.636], [7.229, 8.535, 21.308], [3.57, 5.834, 18.72], [1.714, 3.325, 14.173], [2.189, 3.041, 17.14], [6.215, 8.11, 11.951], [3.939, 6.964, 15.476], [7.692, 0.613, 15.431], [4.365, 4.854, 11.61], [5.642, 0.046, 14.606], [7.771, 10.135, 12.739]]}, "structure_after_r2SCAN": {"cell_angstrom": [10.5, 10.5, 28.0], "elements": "O Si O O O O O O O O O O O Si Si Si O O Si Si O O O O Si Si O Si Si O Si O Si O O O O Si O Si Si O O O Si O O O O O Si O O O O O O O Si O Si O Si O O Si Si Si Si O O O Hf O O Hf Hf O O O O O O O O O O O O Hf O O O Hf O Hf O O O O O O Hf O Hf O O Hf Hf Hf O O Hf O O O Hf Hf O O O O Hf O Hf Hf O Hf O Hf O Hf O O Hf Hf O O O Hf O O O Hf O Ra O O Ra O Dy Dy O", "tags": "011001110001000011001101111100011001001110000010100101100001111000110011111211222221112122211112112122211122112122221122112121221122211222111212111111111", "positions_angstrom": [[9.02, 7.674, 6.046], [7.727, 8.472, 12.008], [10.093, 0.568, 11.528], [6.569, 7.898, 8.655], [5.704, 0.952, 7.697], [9.728, 8.995, 14.79], [4.308, 6.427, 12.78], [2.878, 1.516, 9.828], [7.184, 9.766, 6.108], [5.627, 4.313, 5.479], [6.888, 3.154, 7.364], [3.523, 2.763, 12.095], [9.786, 10.264, 6.005], [10.114, 6.482, 6.384], [3.222, 9.884, 6.326], [6.782, 3.162, 5.736], [8.702, 7.532, 12.891], [8.633, 7.513, 16.784], [4.653, 4.762, 6.745], [9.652, 3.538, 6.02], [3.526, 7.809, 10.736], [0.881, 6.875, 10.617], [3.261, 10.345, 7.878], [5.743, 2.43, 9.766], [4.528, 7.885, 12.126], [2.384, 6.917, 9.946], [1.526, 9.831, 10.064], [8.657, 0.9, 12.243], [9.175, 4.836, 8.642], [6.327, 1.685, 5.245], [5.993, 0.391, 6.173], [6.757, 10.298, 9.724], [0.946, 10.132, 11.569], [0.166, 2.249, 5.878], [3.303, 5.57, 6.321], [0.945, 4.597, 12.272], [5.41, 5.811, 7.711], [2.508, 6.942, 6.738], [0.598, 8.868, 12.526], [4.692, 3.054, 15.36], [7.596, 8.992, 9.247], [2.224, 7.022, 8.33], [3.272, 8.268, 6.245], [9.987, 6.098, 7.976], [8.67, 9.215, 6.536], [1.891, 0.118, 5.704], [8.372, 8.416, 10.53], [4.352, 3.371, 7.582], [8.548, 3.719, 16.257], [10.084, 5.055, 5.573], [0.534, 0.724, 6.408], [10.105, 4.559, 9.969], [1.067, 7.062, 6.026], [2.19, 0.535, 12.2], [4.178, 9.004, 13.233], [8.748, 9.251, 8.158], [8.274, 3.358, 5.164], [9.363, 3.619, 7.603], [5.638, 2.512, 8.17], [4.886, 0.645, 11.407], [6.234, 1.065, 10.568], [5.588, 5.834, 10.249], [0.828, 5.223, 10.854], [4.597, 10.316, 5.605], [0.81, 0.624, 8.037], [6.348, 6.304, 8.911], [3.378, 1.365, 11.392], [10.12, 8.033, 13.566], [2.168, 0.381, 8.927], [7.698, 5.417, 8.906], [7.528, 1.649, 11.336], [2.523, 5.244, 10.244], [8.3, 6.832, 18.643], [8.901, 1.927, 13.454], [6.606, 7.798, 19.157], [1.326, 0.191, 22.269], [1.233, 8.874, 18.498], [-0.348, 2.816, 18.946], [3.075, 6.59, 22.701], [3.075, 9.397, 22.642], [6.574, 9.399, 22.649], [6.577, 1.34, 22.7], [3.076, 4.147, 22.647], [7.056, 9.598, 17.636], [7.018, 5.221, 18.431], [3.145, 8.346, 18.971], [8.315, 4.194, 20.693], [0.296, 6.736, 14.273], [8.324, 6.915, 20.886], [8.324, 0.193, 22.272], [4.824, 9.442, 20.688], [4.592, 9.033, 16.203], [6.142, 2.54, 14.857], [4.981, 8.495, 18.059], [-0.417, 7.8, 19.149], [1.326, 5.442, 22.274], [9.741, 5.314, 18.172], [9.894, 1.053, 15.76], [8.314, 9.442, 20.688], [3.943, 4.126, 14.478], [6.573, 4.15, 22.655], [4.824, 4.194, 20.692], [4.826, 0.192, 22.273], [8.217, 1.507, 17.59], [8.073, 2.036, 15.267], [3.084, 2.858, 19.075], [3.075, 1.338, 22.699], [-0.424, 2.778, 21.174], [0.104, 1.33, 17.552], [1.374, 4.267, 18.323], [1.323, 4.189, 20.691], [6.595, 2.703, 19.076], [3.077, 8.027, 21.171], [1.326, 1.663, 20.882], [4.826, 6.915, 20.888], [1.323, 9.438, 20.686], [-0.095, 6.482, 16.235], [8.303, 3.669, 18.226], [-0.427, 9.397, 22.639], [-0.424, 6.59, 22.699], [1.912, 0.243, 17.895], [-0.508, 9.964, 17.898], [-0.424, 8.027, 21.17], [4.986, 0.485, 18.254], [6.575, 2.783, 21.176], [8.689, 9.617, 16.349], [6.577, 6.591, 22.702], [3.076, 2.778, 21.173], [1.214, 5.06, 16.447], [6.897, 0.623, 18.82], [-0.423, 1.338, 22.698], [8.324, 5.444, 22.277], [4.828, 1.665, 20.888], [4.682, 3.464, 16.983], [4.832, 4.833, 18.524], [4.826, 5.443, 22.278], [8.326, 1.666, 20.886], [-0.426, 4.148, 22.645], [1.173, 7.81, 16.835], [3.412, 1.579, 17.61], [4.92, 6.57, 17.524], [1.325, 6.912, 20.884], [3.863, 1.575, 15.521], [6.575, 8.032, 21.174], [2.932, 5.368, 18.64], [1.36, 2.928, 14.098], [1.595, 2.623, 17.03], [6.162, 8.108, 11.886], [3.327, 6.708, 15.248], [7.289, 0.122, 15.243], [4.301, 4.722, 11.544], [5.143, -0.152, 14.681], [7.89, 9.993, 12.594]]}, "notes_on_the_results": {"known_limit": "Where our DFT code holds a lanthanide's 4f shell in the core, it uses pslibrary's PAW files with an added f projector. That projector was set by agreement with VASP, so a repeat in VASP isn't wholly independent. "}, "run_times": ["melt and quench of 2 cells with the learned potential PET-MAD, 64 runs (153 atoms): 2,595 to 5,361 s each on 4 vCPUs (AMD EPYC, Intel Xeon).", "r²SCAN relaxation in our DFT code, 128 runs (153 atoms): 208 to 2,687 s each on 16 vCPUs (AMD EPYC, Intel Xeon).", "HSE06 single point in our DFT code, 4 runs (153 atoms): 413 to 945 s each on 16 vCPUs (AMD EPYC, Intel Xeon)."]}